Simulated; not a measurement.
{"formula": "Ga4SnSb2Se", "space_group": "I-42m", "property": "surface energy and band edges", "of": {"face": "(1 0 1)", "termination": "half a plane of Sn, with Ga at 0.70 Å beneath it as cut"}, "method": {"name": "r²SCAN+rVV10 on a slab, with HSE06 for the band edges that are marked so", "program": "dft", "known_error": "In our tests on ten faces, ionisation energies were on average 0.4 eV off in HSE06 and 0.8 in r²SCAN, and up to 1.1 and 1.7 too low (MgO), and seven faces' affinities 0.3 and 0.4 eV off on average, and up to 0.9 and 1.2; the surface energy is untested."}, "notes": ["The cut leaves half of one plane on each side, and a face that ends in a whole plane can have very different values.", "The cut breaks 4.9 Ga–Sb (2.63 Å) and 4.9 Ga–Sn (2.61 Å) bonds per nm², for the two new faces together.", "The slab is bare and stoichiometric. A learned potential (PET-OMat) chose its cut and starting positions, from which r²SCAN+rVV10 relaxed it, with its middle held. A reconstruction may have been missed.", "The remaining notes are on the crystal's structure and ground state.", "The ground state's two gaps alone don't show whether spin–orbit coupling has inverted the bands.", "With spin–orbit coupling a gap in r²SCAN+rVV10 is usually too narrow, unless the bands are inverted, so it needn't be nearer the real one than the gap without."], "caution": "Some of these results are doubtful; see the notes after them.", "values": {"surface_energy_J_per_m2": 0.79, "ionisation_energy_eV": 4.55, "electron_affinity_eV": 4.2, "ionisation_energy_hse06_eV": 4.65, "electron_affinity_hse06_eV": 3.97, "gap_at_face_eV": 0.35, "tensile_surface_stress_averaged_over_directions_N_per_m": 1.0, "outer_atoms_move_out_from_slab_middle_A": {"Sn": 0.03}}, "structure": {"cell": {"a": 6.032, "c": 12.081}, "sites": [["Ga", "8i", 0.2473, 0.2473, 0.3778], ["Sn", "2a", 0, 0, 0], ["Sb", "4d", 0, 0.5, 0.25], ["Se", "2b", 0, 0, 0.5]], "relaxed_in": "r²SCAN+rVV10", "starting_structure": "a calculated one from the Alexandria database", "slab": {"atoms": 64, "thickness_A": 21.6, "surface_cell": {"a": 6.03, "b": 13.5, "gamma": 90.0}}}, "ground_state": {"method": "r²SCAN+rVV10", "program": "dft", "energy_above_hull_meV_per_atom": 47, "magnetic_order": "none"}, "notes_on_the_results": {"notes": ["Relaxing moves Ga atoms by up to 1.9 Å, so the values are of a face that has rearranged, and may no longer end as it was cut.", "The values leave out spin–orbit coupling, which takes the crystal's gap from 0.35 to 0.23 eV, and can move both band edges. If it inverts the bands, the real face may have states that cross the gap.", "Another cut of this face gives 0.72 J/m², as the mean of its two sides.", "Another cut of this face gives 0.74 J/m², as the mean of its two sides.", "The remaining notes are on the crystal's structure and ground state.", "In r²SCAN+rVV10, a gap as narrow as this crystal's is often half the real one, or less."]}, "run_times": {"this_property": ["The learned potential PET-OMat, first guess at the structure, which DFT may not use (8 atoms): 7 s on 4 vCPUs (AMD EPYC).", "The learned potential PET-OMat, screening and relaxations of candidate slabs, 3 runs (at most 128 atoms): from 63 s (1 face) to 4.8 min (13 faces) on 16 vCPUs, summing to 7.9 min.", "r²SCAN+rVV10 single point, 32 runs: from 13 s (24 atoms, 9 k-points, cell with vacuum) to 4.5 min (64 atoms, 40 k-points, cell with vacuum) on 16 vCPUs (AMD EPYC), summing to 27 min.", "r²SCAN+rVV10 single point, 3 runs: from 21 s (8 atoms, 150 k-points) to 45 s (16 atoms, 105 k-points) on 4 vCPUs (AMD EPYC), summing to 95 s.", "r²SCAN+rVV10 single point, 3 runs: from 7 s (8 atoms, 128 k-points) to 53 s (16 atoms, 96 k-points) on 4 vCPUs, summing to 86 s.", "r²SCAN+rVV10 relaxation in a fixed cell, 12 runs (cell with vacuum): from 30 s (24 atoms, 16 k-points, 6 steps) to 1.8 min (64 atoms, 8 k-points, 7 steps) on 16 vCPUs (AMD EPYC), summing to 12 min.", "r²SCAN+rVV10 single point with band energies, 6 runs (cell with vacuum): from 50 s (32 atoms, 20 k-points, bands at 20 k-points) to 2.8 min (64 atoms, 12 k-points, bands at 17 k-points) on 16 vCPUs (AMD EPYC), summing to 10 min.", "r²SCAN+rVV10 single point with band energies, 2 runs (8 atoms, bands at 1 k-point): 9 s (75 k-points) and 12 s (5×5×5 k-mesh) on 4 vCPUs (AMD EPYC).", "HSE06 single point with band energies (8 atoms, 75 k-points, bands at 2 k-points): 27 s on 16 vCPUs (AMD EPYC).", "HSE06 single point, 6 runs (cell with vacuum): from 61 s (24 atoms, 9 k-points) to 4.8 min (48 atoms, 6 k-points) on 16 vCPUs (AMD EPYC), summing to 16 min.", "Together these used 20 vCPU-hours.", "These runs were for 8 cuts of its faces together."]}}